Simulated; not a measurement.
{"material": "NiAs2", "space_group": "Pnnm (58)", "method": "Plane-wave PAW DFT in our DFT code, on a perfect, fully ordered crystal, which may really be disordered, or stable only at another pressure or temperature. The main method, r²SCAN, relaxed it at 0 K within its space group, and searched its primitive cell for a lower electronic or magnetic state. Its Fermi surface is in r²SCAN, PBEsol, LAK (the meta-GGA of Lebeda, Aschebrock and Kümmel), HSE06 and r²SCAN with spin–orbit coupling, all from that structure and any moments, with no further search. Spin–orbit coupling is left out unless it's named. The interpolated bands were cut into sheets at a row of energies, for a thermal mean at 295 K, and Chambers's formula was summed over the electrons' semiclassical orbits on them, without magnetic breakdown. Except in any section on phonons, the scattering isn't calculated. Every state is assumed to have either the same mean free path λ or the same relaxation time, whose size then cancels from the weak-field Hall coefficient. In r²SCAN with spin–orbit coupling the sheets are the program's coarser ones, since the run with the usual ones failed. The Hall tensors for assumed scattering in r²SCAN with spin–orbit coupling, at 295 K, and any bands' parts of them, come instead from further runs, in which our own code summed the weak-field limit of Chambers's formula over the sheets' triangles, with no orbits. Those sheets were cut at the usual accuracy, though in r²SCAN with spin–orbit coupling without the program's optional refinement.", "definitions": "The Hall tensor R is that of E = (R B) × J, and is negative for electrons. Its mean is a third of its trace. The Hall density is 1/|eR|, from that mean, and counts the carriers only for a single round pocket. ρλ is the resistivity times an equal path, and its mean is that of the mean conductivity. The Hall mobility is the size of the mean R over the mean resistivity, so in an anisotropic metal it mixes directions. It's left out where the anisotropy is extreme, or puts it above the mobility for every choice of axes. The ballistic conductance is per area of the named plane. x lies along a, y in the plane of a and b, and z at right angles to both.", "tests": "Our tests, as shares of a Hall tensor's largest component (or of 0.5e-10 m³/C, if that is more), for assumed scattering: in the main method, finer meshes and sheets moved about 4,000 metals' tensors at 0 K by a median 0.3%, about one in 100 by over 10%, and the worst by 56%. Our own sum over the triangles stands in for the orbits where the usual sheets failed, where ρλ differs over tenfold between directions, or where the tensors at 0 and 295 K lie very far apart. In PBEsol, VASP with BoltzTraP2 repeated 131 cells of up to 8 atoms within a median 2.5% for equal paths and 5% for equal times, though a tenth were over about 20% off, and the worst 73%. The finer settings moved the mean transverse magnetoresistance at 100 T nm by a median 0.3% of itself and up to 20%, where it's over 0.001%. HSE06's k-mesh is twice as coarse as the others', and neither it nor the phonons' meshes were tested.", "lab_check": "Our Hall coefficients missed their lab check, which was fixed beforehand for equal paths. In 15 nonmagnetic compounds at room temperature, two of them silicides and none an aluminide, the main method's differed from the measured ones by a median 59%, with one sign wrong, and 5 of 14 elements' signs were wrong too. For equal times the compounds' differed by 57%, with no sign wrong. With the phonons' own scattering they differed by 39%, with no sign wrong, in the 14 that gave a value. Most of the measurements are of films or were read off figures, and three doubtful ones were left out. Other studies of three of our worst misses, which we looked for only afterwards, differ from those used by up to tenfold and lie nearer to ours, so these figures may overstate our errors up to twofold.", "series": ["The As–Ni system: Hall coefficients"], "doubts": ["Some of these results are doubtful; see the notes after them."], "with_the_phonons'_scattering": "Its phonons weren't calculated, so its stability is unchecked too.", "Hall_coefficient_at_295_K_for_assumed_scattering_1e-10_m3_C": {"r²SCAN": {"equal_mean_free_paths": {"field along a": -0.678, "field along b": -0.541, "field along c": -4.66, "mean": -1.96}, "equal_relaxation_times": {"field along a": 3.02, "field along b": 1.81, "field along c": -2.5, "mean": 0.778}}, "PBEsol": {"equal_mean_free_paths": {"field along a": 0.015, "field along b": -0.611, "field along c": -1.99, "mean": -0.86}, "equal_relaxation_times": {"field along a": 2.45, "field along b": 1.43, "field along c": -1.42, "mean": 0.819}}, "LAK": {"equal_mean_free_paths": {"field along a": -1.3, "field along b": -0.746, "field along c": -7.88, "mean": -3.31}, "equal_relaxation_times": {"field along a": 3.82, "field along b": 2.08, "field along c": -3.48, "mean": 0.807}}, "HSE06": {"equal_mean_free_paths": {"field along a": -0.964, "field along b": -0.887, "field along c": -7.55, "mean": -3.13}, "equal_relaxation_times": {"field along a": 3.45, "field along b": 2.02, "field along c": -3.87, "mean": 0.533}}, "r²SCAN with spin–orbit coupling": {"equal_mean_free_paths": {"field along a": -0.951, "field along b": -0.97, "field along c": -5.08, "mean": -2.33}, "equal_relaxation_times": {"field along a": 2.43, "field along b": 1.03, "field along c": -3.16, "mean": 0.103}}}, "its_mean_for_equal_paths": {"sign": "All 5 methods with a value have it negative, though they share that assumption.", "range_across_methods_1e-10_m3_C": 2.45, "as_percent_of_their_mean_size": 110.0, "equal_times_give_the_opposite_sign_in": ["r²SCAN", "PBEsol", "LAK", "HSE06", "r²SCAN with spin–orbit coupling"]}, "by_band_in_r²SCAN_for_equal_paths": {"about": "The bands near the Fermi level, upwards in energy, but for those with next to no part. Two that a screw axis sticks together on a face of the zone count as one.", "bands": [{"percent_of_the_conductivity": 0.9, "part_of_the_mean_Hall_coefficient_1e-10_m3_C": 0.433}, {"percent_of_the_conductivity": 43.7, "part_of_the_mean_Hall_coefficient_1e-10_m3_C": 1.99}, {"percent_of_the_conductivity": 55.4, "part_of_the_mean_Hall_coefficient_1e-10_m3_C": -4.38}]}, "magnetoresistance": {"about": "The rise of the resistivity in a field, in % and to no finer than 0.001, for equal paths. It depends only on the field times the path. A mean is over fields and currents along x, y and z. These values have no lab check.", "transverse_mean": {"r²SCAN": {"100 T nm": 1.0, "1000 T nm": 34.0}, "PBEsol": {"100 T nm": 0.98, "1000 T nm": 35.0}, "LAK": {"100 T nm": 0.91, "1000 T nm": 33.0}, "HSE06": {"100 T nm": 0.93, "1000 T nm": 33.0}, "r²SCAN with spin–orbit coupling": {"100 T nm": 1.8, "1000 T nm": 43.0}}, "longitudinal_mean": {"r²SCAN": {"100 T nm": 0.46, "1000 T nm": 13.0}, "PBEsol": {"100 T nm": 0.52, "1000 T nm": 16.0}, "LAK": {"100 T nm": 0.4, "1000 T nm": 11.0}, "HSE06": {"100 T nm": 0.42, "1000 T nm": 12.0}, "r²SCAN with spin–orbit coupling": {"100 T nm": 0.44, "1000 T nm": 11.0}}, "in_r²SCAN_at_100_T_nm": {"field along x": {"current along x": 0.59, "current along y": 0.88, "current along z": 0.74}, "field along y": {"current along x": 1.4, "current along y": 0.48, "current along z": 0.96}, "field along z": {"current along x": 1.1, "current along y": 0.9, "current along z": 0.3}}}, "Fermi_surface": {"r²SCAN": {"rho_lambda_1e-16_ohm_m2": {"along a": 17.9, "along b": 17.8, "along c": 14.5, "mean": 16.6}, "mean_speed_1e5_m_s": 5.65, "ballistic_conductance_1e15_S_m2": {"(001)": 0.471, "(100)": 0.416, "(010)": 0.428, "(110)": 0.426, "(101)": 0.483, "(011)": 0.467, "(111)": 0.473}}, "PBEsol": {"rho_lambda_1e-16_ohm_m2": {"along a": 15.0, "along b": 16.2, "along c": 12.8, "mean": 14.5}, "mean_speed_1e5_m_s": 5.59, "ballistic_conductance_1e15_S_m2": {"(001)": 0.538, "(100)": 0.493, "(010)": 0.478, "(110)": 0.488, "(101)": 0.553, "(011)": 0.529, "(111)": 0.537}}, "LAK": {"rho_lambda_1e-16_ohm_m2": {"along a": 21.7, "along b": 20.0, "along c": 16.5, "mean": 19.1}, "mean_speed_1e5_m_s": 5.64, "ballistic_conductance_1e15_S_m2": {"(001)": 0.411, "(100)": 0.345, "(010)": 0.375, "(110)": 0.366, "(101)": 0.417, "(011)": 0.409, "(111)": 0.412}}, "HSE06": {"rho_lambda_1e-16_ohm_m2": {"along a": 19.8, "along b": 19.1, "along c": 15.5, "mean": 17.9}, "mean_speed_1e5_m_s": 6.8, "ballistic_conductance_1e15_S_m2": {"(001)": 0.439, "(100)": 0.378, "(010)": 0.396, "(110)": 0.392, "(101)": 0.445, "(011)": 0.436, "(111)": 0.439}}, "r²SCAN with spin–orbit coupling": {"rho_lambda_1e-16_ohm_m2": {"along a": 18.7, "along b": 18.1, "along c": 14.5, "mean": 16.9}, "mean_speed_1e5_m_s": 5.55, "ballistic_conductance_1e15_S_m2": {"(001)": 0.468, "(100)": 0.401, "(010)": 0.42, "(110)": 0.414, "(101)": 0.476, "(011)": 0.463, "(111)": 0.467}}}, "at_0_K": {"Hall_coefficient_1e-10_m3_C": {"r²SCAN": {"equal_mean_free_paths": {"field along a": -0.96, "field along b": -0.737, "field along c": -6.47, "mean": -2.72}, "equal_relaxation_times": {"field along a": 3.01, "field along b": 1.82, "field along c": -2.81, "mean": 0.672}}}, "largest_change_of_a_component_with_finer_meshes_and_sheets_in_r²SCAN": {"equal_mean_free_paths": {"1e-10_m3_C": 0.008, "percent_of_the_largest_component": 0.1}, "equal_relaxation_times": {"1e-10_m3_C": 0.006, "percent_of_the_largest_component": 0.2}}}, "second_code": {"method": "VASP 6.6.1's PBEsol bands on the same structure, interpolated by BoltzTraP2 and summed at 295 K by our own code. That interpolation converges slowly where bands cross, so its values on a coarser mesh are given too.", "Hall_coefficient_1e-10_m3_C_from_8840_distinct_k_points": {"equal_mean_free_paths": {"field along a": 0.015, "field along b": -0.638, "field along c": -1.98, "mean": -0.869}, "equal_relaxation_times": {"field along a": 2.51, "field along b": 1.67, "field along c": -1.3, "mean": 0.961}}, "Hall_coefficient_1e-10_m3_C_from_3900_distinct_k_points": {"equal_mean_free_paths": {"field along a": 0.012, "field along b": -0.792, "field along c": -1.74, "mean": -0.84}, "equal_relaxation_times": {"field along a": 2.56, "field along b": 0.844, "field along c": -1.95, "mean": 0.484}}, "largest_difference_from_dft's_PBEsol_as_percent_of_its_largest_component": {"equal_mean_free_paths": 1.4, "equal_relaxation_times": 9.6}}, "copper_calculated_likewise": {"Hall_coefficient_at_295_K_1e-10_m3_C": {"with_the_phonons'_scattering": {"r²SCAN": -0.399, "PBEsol": -0.389, "RPBE": -0.477}, "equal_mean_free_paths": {"r²SCAN": -0.357, "PBEsol": -0.358, "LAK": -0.35, "HSE06": -0.375}, "equal_relaxation_times": {"r²SCAN": -0.452, "PBEsol": -0.453, "LAK": -0.444, "HSE06": -0.472}}, "transverse_magnetoresistance_at_100_T_nm_percent": {"r²SCAN": 0.027, "PBEsol": 0.027, "LAK": 0.027, "HSE06": 0.028}}, "structure_in_r²SCAN": {"conventional_cell": {"lengths_A": [4.7423, 5.7718, 3.5654], "angles_deg": [90.0, 90.0, 90.0]}, "primitive_vectors_A": [[4.7423, 0.0, 0.0], [0.0, 5.7718, 0.0], [0.0, 0.0, 3.5654]], "fractional_sites": [["Ni", 0.0, 0.0, 0.0], ["Ni", 0.5, 0.5, 0.5], ["As", 0.2052, 0.3702, 0.0], ["As", 0.7948, 0.6298, 0.0], ["As", 0.2948, 0.8702, 0.5], ["As", 0.7052, 0.1298, 0.5]]}, "notes_on_the_results": {"doubts": ["The mean Hall coefficient's sign depends on the scattering: r²SCAN's for equal paths is the opposite of that for equal times, and so may be wrong."]}, "run_times": ["r²SCAN relaxation of the crystal, with a search for lower electronic states, in our DFT code (6 atoms): 98 s on 32 vCPUs (Intel Xeon).", "r²SCAN Fermi sheets at 295 K, with their orbits in a magnetic field, in our DFT code (6 atoms): 157 s on 16 vCPUs (AMD EPYC).", "r²SCAN Fermi sheets at 0 K, with their orbits in a magnetic field, in our DFT code, 2 runs (6 atoms): 38 to 42 s each on 16 vCPUs (AMD EPYC, Intel Xeon).", "PBEsol Fermi sheets at 295 K, with their orbits in a magnetic field, in our DFT code (6 atoms): 127 s on 16 vCPUs (AMD EPYC).", "LAK Fermi sheets at 295 K, with their orbits in a magnetic field, in our DFT code (6 atoms): 112 s on 16 vCPUs (AMD EPYC).", "HSE06 Fermi sheets at 295 K, with their orbits in a magnetic field, in our DFT code (6 atoms): 118 s on 16 vCPUs (AMD EPYC).", "r²SCAN with spin–orbit coupling Fermi sheets at 295 K, with their orbits in a magnetic field, in our DFT code, in which at least one calculation stopped for want of memory: 95 s on 16 vCPUs (AMD EPYC).", "r²SCAN with spin–orbit coupling Fermi sheets at 295 K, with their orbits in a magnetic field, in our DFT code (6 atoms): 54 s on 16 vCPUs (AMD EPYC).", "r²SCAN with spin–orbit coupling Fermi sheets at 295 K, for the sum over their triangles, in our DFT code (6 atoms): 60 s on 16 vCPUs (AMD EPYC)."]}